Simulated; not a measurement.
{"formula": "La2NBr2F", "space_group": "Ibam", "property": "point defect", "of": {"defect": "N vacancy"}, "method": {"name": "HSE06 supercell at one k-point, with the atoms held where r²SCAN left them after a search in PBEsol, and corrected for its size", "program": "VASP 6.6.1, with our DFT code for the band gap and the permittivities, and pydefect 0.10.1 for the correction", "known_error": "Seven anion vacancies' levels were 0.5 eV from measured ones on average."}, "notes": ["Charges from +3 to +1 were calculated, in a supercell of 60 atoms whose images lie 12.0 Å apart. There, at one mean-value k-point, away from Γ, VASP relaxed six defect structures with PBEsol, and then, with r²SCAN, the best at each charge that the defect held. A relaxation stops, often at its first step in the second functional, once it is predicted to gain under 4 meV more in the first or 8 meV in the second, and that gain is counted. One that runs out of steps may have up to 50 meV left. The size correction (after Kumagai and Oba) uses a static permittivity of 12.2 to 18.1 by axis.", "The remaining notes are on the crystal's structure and ground state.", "The gap of a halide in r²SCAN is typically 25 to 35% too narrow, by our tests."], "caution": "Some of these results are doubtful; see the notes after them.", "values": {"host_band_gap_eV": 3.76, "stable_charges": [3, 2, 1, 0], "further_charges_may_be_stable": true, "transition_levels": [{"charges": "+3/+2", "above_valence_band_eV": 1.47, "below_conduction_band_eV": 2.29}, {"charges": "+2/+1", "above_valence_band_eV": 2.45, "below_conduction_band_eV": 1.31}, {"charges": "+1/0", "above_valence_band_eV": null, "below_conduction_band_eV": null}]}, "structure": {"cell": {"a": 6.016, "b": 14.862, "c": 5.983}, "sites": [["La", "8j", 0.2154, 0.0838, 0], ["N", "4a", 0, 0, 0.25], ["Br", "8j", 0.2323, 0.3193, 0], ["F", "4b", 0.5, 0, 0.25]], "relaxed_in": "r²SCAN", "starting_structure": "a calculated one, made by putting other elements into a structure from the Materials Project or the Crystallography Open Database and relaxing it with the learned potential PET-OMat"}, "ground_state": {"method": "r²SCAN", "program": "our DFT code", "energy_above_hull_meV_per_atom": 0, "magnetic_order": "none"}, "notes_on_the_results": {"notes": ["VASP then ran HSE06 on three of the defect's structures and on the perfect cell, with the atoms held. Those are the states that were stable in r²SCAN or might become so, and the hybrid hasn't tested any other charge. The valence-band top is the perfect cell's highest level, moved by r²SCAN's step from its k-point to the true top, and the gap of 3.8 eV is HSE06's by our DFT code.", "As the Fermi level rises through the gap, the defect's charge goes from +3 to +2, then +1, then 0. (+3/+2) lies 1.47 eV above the valence-band top and 2.29 eV below the conduction-band bottom. (+2/+1) lies 2.45 eV above the valence-band top and 1.31 eV below the conduction-band bottom. (+1/0) isn't settled: at a charge of 0, its electron might trap itself in so polar a crystal, and no distortion that would trap it was calculated. It isn't known whether the defect can turn negative.", "Counting from the valence-band top, the study from r²SCAN's energies, in the same gap, has (+3/+2) at 1.43 eV; (+2/+1) at 2.48 eV; (+1/0) not settled.", "At a charge of +3, its 4 nearest La (at first 2.34 Å away) move about 0.35 Å outwards. At a charge of +2, with one unpaired electron and 89% of the atoms' spin on four La, its 4 nearest La (at first 2.34 Å away) move about 0.2 Å outwards. At a charge of +1, its 4 nearest La (at first 2.34 Å away) move about 0.15 Å outwards.", "Much of the conduction-band bottom lies on La, whose 4f levels r²SCAN misplaces, so the defect's levels are less sure than usual.", "The study in r²SCAN has these doubts, which the hybrid hasn't tested. With the Fermi level at the valence-band top, F on N's site and a distant vacancy of F together cost 0.8 eV less, so there this vacancy may turn into such a pair.", "HSE06 often makes so wide a gap too narrow, by a few tenths of an eV or, in the widest, by over 2 eV, so levels may lie further from one edge or both than is given, and one just inside the true gap may be missed."]}, "run_times": {"this_property": ["Our DFT code, r²SCAN single point (12 atoms, 32 k-points): 9 s on 4 vCPUs (Intel Xeon).", "Our DFT code, HSE06 single point with band energies (12 atoms, 32 k-points, bands at 1 k-point): 82 s on 16 vCPUs (Intel Xeon).", "Our DFT code, r²SCAN single point with band energies (12 atoms, 64 k-points, bands at 4 k-points): 17 s on 4 vCPUs (Intel Xeon).", "Our DFT code, r²SCAN DFPT Γ-point phonons, permittivity and Born charges with their ground state (12 atoms, 32 k-points, further k-points of its own for the field's response): 37 s on 16 vCPUs (Intel Xeon).", "pydefect, finite-size charge corrections, 12 runs: 2 to 3 s each on 4 vCPUs, summing to 30 s.", "Its runs, timed or not, include those on the perfect crystal, and the semilocal search for the defect's structures."]}}